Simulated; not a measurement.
{"formula": "AgCuSn2S4", "space_group": "Fmm2", "property": "Mössbauer parameters", "of": {"nucleus": "119Sn"}, "method": {"name": "r²SCAN", "program": "dft", "known_error": "In our tests its isomer shifts missed 27 measured ones by 0.12 mm/s on average, and its splittings were typically a quarter off, and too large for tin(II)."}, "notes": ["The parameters are for atoms at rest. Velocities are for the γ ray of 23.87 keV. The splitting has the sign of eQVzz, for the excited level's tabulated quadrupole moment Q of −132 mb (Stone, IAEA, INDC(NDS)-0833, 2021).", "The isomer shift is against CaSnO₃ or SnO₂, from the density at the nucleus by a straight line that is fitted to the measured shifts of 27 sites. How well it ranks similar crystals hasn't been tested.", "Spin–orbit coupling is left out, which can move the gradients at and beside Sn. In our tests it moved some heavy elements' by next to nothing, and Bi's in Bi₂Se₃ by over half.", "Where the asymmetry is near 1, the signs and Vzz's axis say little."], "values": {"sites": {"Sn": {"isomer_shift_mm_per_s": 2.55, "quadrupole_splitting_mm_per_s": -0.36, "Vzz_1e21_V_per_m2": 3.86, "asymmetry": 0.88, "Vzz_axis": "along a"}}}, "structure": {"cell": {"a": 7.88, "b": 9.483, "c": 9.771}, "sites": [["Ag", "4a", 0, 0, 0], ["Cu", "4a", 0, 0, 0.5015], ["Sn", "8b", 0.25, 0.25, 0.2376], ["S", "8c", 0, 0.2283, 0.4042], ["S", "8d", 0.2316, 0, 0.6457]], "relaxed_in": "r²SCAN", "starting_structure": "a calculated one from the Alexandria database"}, "ground_state": {"method": "r²SCAN", "program": "dft", "energy_above_hull_meV_per_atom": 104, "magnetic_order": "none"}, "notes_on_the_results": {"notes": ["By Löwdin's projections, Sn's valence shell holds 1.53 s and 1.88 p electrons, of which the p orbital along the axis of Vzz holds 0.59 electrons, and the two across it 0.64 each on average. These counts move charge from anions to cations, so they compare only between sites with like neighbours, and to about 0.03 electron. In our tests an imbalance of under 0.2 electron followed the gradient poorly. In a few test crystals an s electron was worth about +3.6 mm/s of shift, and a p electron −0.4."]}, "run_times": {"this_property": ["r²SCAN single point with electric field gradients, 2 runs (8 atoms): 16 s (1,024 k-points) and 27 s (13×13×13 k-mesh) on 16 vCPUs (AMD EPYC).", "r²SCAN single point (8 atoms, 8×8×8 k-mesh): 43 s on 4 vCPUs (AMD EPYC).", "Together these used 14 vCPU-minutes."]}}